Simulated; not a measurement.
{"formula": "BaZnP2O7", "space_group": "P-1", "property": "relaxed structure and formation energy", "method": {"name": "r²SCAN", "program": "dft", "known_error": "On oxides and halides in our tests, it missed measured formation enthalpies by 0.07 eV per atom and volumes by 1% on average. Its competing phases and elements may have used one too. Put on one zero, their energies agreed within 0.13 meV per atom in nine of ten, but about one magnetic run in fifty ended in another state."}, "notes": ["A learned potential took the relaxation's first steps, and DFT finished it. No distortion of lower symmetry was looked for, except any that an order of spins or orbitals brings, so the crystal may be unstable against one.", "The hull is built from a list of measured and predicted phases of these elements, in the same method. Most of those were relaxed by a learned potential and then loosely by DFT, which in a few left the potential's cell as it was.", "A label such as P1 counts that element's sites, in the structure's order.", "The formation energy is relative to bcc Ba, hcp Zn, black P (measured enthalpies usually start from red P or else from white P, which lies higher) and O₂ molecules.", "Our list of phases has no other structure of this formula, so none was compared.", "The gap in r²SCAN is typically 20 to 30% too narrow, by our tests."], "structure": {"cell": {"a": 5.311, "b": 7.357, "c": 7.595, "alpha": 102.57, "beta": 92.5, "gamma": 94.11}, "sites": [["Ba", "2i", 0.2018, 0.2765, 0.4317], ["Zn", "2i", 0.2007, 0.1119, 0.8946], ["P", "2i", 0.2972, 0.7689, 0.2855], ["P", "2i", 0.2949, 0.6887, 0.8998], ["O", "2i", 0.0677, 0.8857, 0.2974], ["O", "2i", 0.1112, 0.8447, 0.9061], ["O", "2i", 0.2153, 0.5218, 0.7534], ["O", "2i", 0.2702, 0.6275, 0.0901], ["O", "2i", 0.2951, 0.6521, 0.426], ["O", "2i", 0.4315, 0.2311, 0.1031], ["O", "2i", 0.4559, 0.1087, 0.7033]], "relaxed_in": "r²SCAN", "before_relaxation": {"source": "a measured one from the Crystallography Open Database", "space_group": "P-1", "cell": {"a": 5.316, "b": 7.309, "c": 7.579, "alpha": 102.68, "beta": 92.13, "gamma": 94.08}, "sites": [["Ba", "2i", 0.2067, 0.2754, 0.4304], ["Zn", "2i", 0.204, 0.1113, 0.8931], ["P", "2i", 0.2926, 0.7691, 0.2865], ["P", "2i", 0.2939, 0.6866, 0.9006], ["O", "2i", 0.0631, 0.8865, 0.2984], ["O", "2i", 0.1105, 0.8422, 0.9039], ["O", "2i", 0.219, 0.516, 0.7547], ["O", "2i", 0.2679, 0.6269, 0.0913], ["O", "2i", 0.2895, 0.652, 0.4279], ["O", "2i", 0.4336, 0.2314, 0.1021], ["O", "2i", 0.4628, 0.107, 0.7022]]}}, "values": {"formation_energy_eV_per_atom": -2.625, "energy_above_hull_meV_per_atom": 0, "cohesive_energy_eV_per_atom": 5.37, "band_gap_eV": 5.26, "gap_is_direct": true, "least_direct_gap_eV": 5.26, "density_g_per_cm3": 4.34, "volume_Å3_per_atom": 13.11, "magnetic_order": "none", "dimensions_of_bonding": 3, "is_polar": false, "nearest_neighbours_Å": {"P–O": 1.49, "Zn–O": 1.96, "Ba–O": 2.7}, "neighbours": {"Ba": "10 O at 2.70 to 3.19 Å [1 more O at 3.47 Å]", "Zn": "5 O (4 at 1.96 to 2.03 and 1 at 2.28 Å) [distorted ZnO₅ square pyramid]", "P1 and P2": "4 O at 1.49 to 1.61 Å", "O1": "1 P at 1.54 Å, 1 Zn at 2.00 Å (P–O–Zn 129°) and 2 Ba at 2.86 and 2.96 Å", "O2": "1 P at 1.55 Å, 2 Zn at 2.01 and 2.28 Å and 1 Ba at 2.93 Å", "O3": "1 P at 1.49 Å and 2 Ba at 2.70 and 3.19 Å", "O4": "2 P at 1.61 Å (125° apart)", "O5": "1 P at 1.51 Å and 3 Ba (1 at 2.78, 1 at 2.81 and 1 at 2.93 Å)", "O6 and O7": "1 P at 1.52 to 1.53 Å, 1 Zn at 1.96 to 2.03 Å (P–O–Zn 127 to 128°) and 1 Ba at 2.79 to 2.95 Å"}, "shortest_distances_of_other_pairs_Å": {"Zn–Zn": 3.28, "Ba–P": 3.43, "Ba–Zn": 3.8}, "lowest_mixture_of_other_formulas": [{"formula": "Ba2P2O7", "space_group": "Pnma", "share_of_atoms": 0.5, "formation_energy_eV_per_atom": -3.018, "structure_is_from": "the Materials Project"}, {"formula": "Zn2P2O7", "space_group": "Pbcm", "share_of_atoms": 0.5, "formation_energy_eV_per_atom": -2.188, "structure_is_from": "the Materials Project"}], "energy_above_that_mixture_meV_per_atom": -22}, "measured": ["Measured at an unlisted temperature: a = 5.316 Å, b = 7.309 Å, c = 7.579 Å, α = 102.68°, β = 92.13° and γ = 94.08° (Zhurnal Neorganicheskoi Khimii 36, 847, 1991; COD 1535769). The relaxed volume is 0.8% larger. In the measured cell, the relaxed fractional coordinates put every atom within 0.06 Å of its measured place.", "Measured: volume 13.01 Å³/atom (diffraction)."], "notes_on_the_results": {"notes": ["Through its 10 O, Ba shares a face with 1 Ba, edges with 2 Ba, 3 Zn and 3 P, and corners with 2 Ba and 4 P. Through its 5 O, Zn shares edges with 3 Ba and 1 Zn, and corners with 5 P. Through its 4 O, P1 shares edges with 2 Ba, and corners with 2 Ba, 2 Zn and 1 P (P–O–P 125°). Through its 4 O, P2 shares an edge with 1 Ba, and corners with 2 Ba, 3 Zn and 1 P (P–O–P 125°).", "The Zn₂P₂O₇ in the mixture lies 3 meV per atom below a measured form, which is in space group C2/c (COD 2310787).", "No moments survive from a start with parallel spins.", "The band gap is direct, at Γ."]}, "run_times": {"relaxation_and_ground_state": ["The learned potential PET-MAD, first guess at the structure, which DFT may not use (22 atoms): 26 s on 4 vCPUs (Intel Xeon).", "r²SCAN single point, 2 runs (22 atoms): 10 s (36 k-points, spin-polarised) and 13 s (140 k-points) on 16 vCPUs (AMD EPYC).", "r²SCAN relaxation (22 atoms, 36 k-points, 7 steps): 12 s on 16 vCPUs (AMD EPYC).", "r²SCAN single point with band energies (22 atoms, 36 k-points, bands at 100 k-points): 15 s on 16 vCPUs (AMD EPYC).", "r²SCAN single point with band energies (22 atoms, 36 k-points, bands at 7 k-points): 18 s on 4 vCPUs (AMD EPYC).", "Together these used 16 vCPU-minutes."]}}